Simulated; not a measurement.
{"formula": "La3Pd4Ge2", "space_group": "C2/m", "property": "plasma frequency and Fermi velocity", "method": {"name": "r²SCAN", "program": "The DFT code and BoltzTraP2 26.3.1", "known_error": "In our tests on 28 metals, its plasma frequencies missed the measured ones by 13% in the median and were mostly too high, most of all in the magnets Fe and FeSn, at 1.7 and 2.6 times the measured."}, "notes": ["BoltzTraP2 interpolated the bands from 757 irreducible k-points. The sums over the Fermi surface are at 300 K, without spin–orbit coupling. The plasma frequency is Drude's, unscreened. All electrons are taken to have one mean free path λ, which isn't calculated. Correlations that make electrons heavier are left out."], "structure": {"cell": {"a": 11.195, "b": 4.39, "c": 8.7, "beta": 105.08}, "sites": [["La", "2a", 0, 0, 0], ["La", "4i", 0.3298, 0, 0.3295], ["Pd", "4i", 0.056, 0, 0.3811], ["Pd", "4i", 0.2832, 0, 0.93], ["Ge", "4i", 0.3955, 0, 0.716]], "relaxed_in": "r²SCAN", "starting_structure": "a calculated one from the Alexandria database"}, "values": {"plasma_frequency_eV": 2.7, "rms_fermi_velocity_1e5_m_per_s": 3.11, "resistivity_times_mean_free_path_1e-16_ohm_m2": 25.3, "lowest_plasma_frequency_eV": 1.67, "highest_plasma_frequency_eV": 3.12, "resistivity_times_mean_free_path_along_best_axis_1e-16_ohm_m2": 19.6, "resistivity_times_mean_free_path_along_worst_axis_1e-16_ohm_m2": 46.9}, "ground_state": {"method": "r²SCAN", "program": "dft", "energy_above_hull_meV_per_atom": 54, "magnetic_order": "none"}, "notes_on_the_results": {"notes": ["The plasma frequency is 3.12 eV along b, 3.07 at 20° from [10−1] and 1.67 at 5° from [101], with a root mean square of 2.70. On their own k-mesh, these sums have 0.66 states per eV and atom at the Fermi level.", "The resistivity times λ is 19.6 × 10⁻¹⁶ Ω m² along b, 21.6 at 20° from [10−1] and 46.9 at 5° from [101], with a harmonic mean of 25.3."]}, "run_times": {"this_property": ["r²SCAN single point with band energies, 5 runs (9 atoms, 240 k-points): from 16 s (bands at 121 k-points) to 27 s (bands at 757 k-points) on 16 vCPUs (AMD EPYC), summing to 1.8 min.", "BoltzTraP2, band interpolation and Boltzmann transport, 3 runs (9 atoms, 6 bands): from 3 s (121 irreducible k-points) to 4 s (757 irreducible k-points) on 4 vCPUs (AMD EPYC), summing to 10 s.", "Together these used 30 vCPU-minutes."]}}